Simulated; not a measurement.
{"material": "Pmmn Cu₃Sn(100) on I4/mcm W₅Si₃(101)", "family": "joints between two conductors", "design": {"substrate": "W5Si3", "film": "Cu3Sn", "fit": 1}, "method": "One abrupt interface between two stoichiometric slabs in vacuum, at 0 K, with the film strained to the substrate. Indices are on the axes of each space group's standard setting. Each crystal was relaxed beforehand in r²SCAN+rVV10 in VASP. The learned potential PET-MAD ranked its faces and endings, and with D3 chose the arrangement, and but for magnetic metals and some other magnets set the film's thinning and inner displacements and each slab's far face, which DFT holds as they are. r²SCAN+rVV10 in our DFT code (PAW, 480 eV, dipole correction) relaxed up to 6 Å on each side of the interface, and the same atoms of each slab alone, for up to three pairs of endings. The values are those of the pair with the highest work of separation less the cost of its two cuts, which is the potential's less what the bare slabs gain in DFT.", "check_against_measurements": {"summary": "The works were compared with published values for 30 pairs. The 6 pairs of solid elements, whose values rest on estimated surface energies, were 0.27 J/m² off (root mean square), but the 24 of a metal on a carbide, nitride or boride, mostly measured as liquid drops and then raised by 28% (the median by which the solid metals' calculated surface energies exceed their liquids' measured surface tensions), were 1.3 J/m² too high on average, and their differences hardly beat predicting none (1.15 against 1.26 J/m²). The work functions of 41 faces, nearly all of elements, were 0.31 eV off, and 0.11 eV too low on average. Works between other compounds, and the distance, are unchecked. About a fifth of the library was added after this comparison: most of its magnets, ordered alloys and semimetals, every crystal of over 24 atoms, and those with Pr, Nd or a noble gas.", "properties": {"work of separation": {"bar": "missed, with an error in a change of 1.18 J/m², against a bar of 0.45 and 1.44 for predicting no change", "least_change_taken_as_resolved": "1.45 J/m²"}, "contact potential": {"bar": "missed, with an error in a change of 0.41 eV, against a bar of 0.30 and 0.82 for predicting no change", "least_change_taken_as_resolved": "0.45 eV"}}}, "warnings": ["Nothing tests how far the two crystals would react in time, or whether this interface could be grown. Other faces, endings or oxygen contents can give very different values."], "caution": "Some of these results are doubtful; see the notes after them.", "substrate": {"formula": "W5Si3", "space_group": "I4/mcm", "lattice_lengths_A": [9.595, 9.595, 4.925], "face": "(101)", "cells_in_the_ending": 1, "outer_planes_before_relaxing": "W, WSi at 0.5 Å, W₂Si at 0.8 Å, Si at 1.1 Å", "on_the_relaxed_bare_face": "each element's outermost atom lies at a depth of 0.0 Å for W and 0.1 Å for Si", "bare_work_function_eV": 4.78}, "film": {"formula": "Cu3Sn", "space_group": "Pmmn", "lattice_lengths_A": [4.282, 5.459, 4.757], "face": "(100)", "cells_in_the_ending": 1, "outer_planes_before_relaxing": "Cu₃Sn, Cu₃Sn at 2.1 Å", "on_the_relaxed_bare_face": "each element's outermost atom lies at a depth of 0.0 Å for Sn and 0.3 Å for Cu", "note": "The lattice lengths are the unstrained crystal's, and the bare levels the strained film's.", "bare_work_function_eV": 4.71}, "fit": "2 cells of Cu₃Sn(100) on 1 of W₅Si₃(101), with [01-1] along [1-1-1], in 51.7 Å² and 96 atoms; the film is strained by +0.9% and −1.2% in the plane and +0.4% along its normal", "values": {"work_of_separation_J_per_m2": 2.93, "shortest_distance_across_A": 2.41, "contact_potential_eV": -0.06}, "standard_errors": {}, "definitions": {"work_of_separation_J_per_m2": "The energy to part the interface into two relaxed slabs, with the film still strained.", "shortest_distance_across_A": "The shortest distance between an atom of the substrate and one of the film.", "contact_potential_eV": "The film's work function less the substrate's, on the bare faces that join."}, "search": ["the learned potential PET-MAD, with D3's dispersion, relaxed 48 placings of 3 pairs of endings, and has a work of separation of 3.22 J/m² for this one", "W₅Si₃ ends, before relaxing and in one cell of its face, in W, WSi at 0.5 Å, W₂Si at 0.8 Å, Si at 1.1 Å", "Cu₃Sn ends, before relaxing and in one cell of its face, in Cu₃Sn, Cu₃Sn at 2.1 Å"], "other_endings": ["in the same DFT with W₅Si₃ ending in W, W at 0.7 Å, WSi at 1.2 Å, W₂Si at 1.5 Å, which ranks 0.14 J/m² behind: contact potential +0.29 eV and work of separation 3.06 J/m², with a bare work function of 4.42 eV for W₅Si₃ and Cu–Si nearest across (its joined cell's furthest atom, of Cu, moved 1.07 Å)", "in the same DFT with W₅Si₃ ending in WSi, W₂Si at 0.4 Å, Si at 0.7 Å, W at 1.1 Å, which ranks 0.25 J/m² behind: contact potential +0.04 eV and work of separation 2.93 J/m², with a bare work function of 4.67 eV for W₅Si₃ and Cu–Si nearest across (its joined cell's furthest atom, of Cu, moved 1.09 Å)"], "bonding": "shortest distance across 2.41 Å (Cu–Si, the film's atom first); contacts within 1.17 times their covalent radii and 0.7 Å of both atoms' shortest: Cu–Si 11.6 per nm² at 2.41–2.75 Å, Cu–W 29.0 per nm² at 2.55–3.28 Å, Sn–Si 1.9 per nm² at 2.83 Å, Sn–W 7.7 per nm² at 2.88–3.49 Å", "structure": {"cell_A": [[7.218, 0.0, 0.0], [0.84, 7.169, 0.0], [0.0, 0.0, 38.4]], "symbols": "W Si W W Si W Si W W Si W W Si W Si W W Si W W Si W Si W W Si W W Si W Si W W Si W W Si W Si W W Si W W Si W Si W Cu Cu Cu Sn Cu Cu Cu Sn Cu Cu Cu Sn Cu Cu Cu Sn Cu Cu Cu Sn Cu Cu Cu Sn Cu Cu Cu Sn Cu Cu Cu Sn Cu Cu Cu Sn Cu Cu Cu Sn Cu Cu Cu Sn Cu Cu Cu Sn", "substrate_atoms": 48, "positions_from_the_learned_potential_A": [[6.86, 3.23, 6.93], [3.03, 0.55, 7.13], [5.95, 6.19, 7.43], [0.5, 0.77, 7.27], [4.47, 4.11, 7.1], [2.23, 2.97, 7.7], [1.09, 5.26, 7.45], [5.06, 1.73, 8.12], [3.24, 5.76, 8.7], [7.35, 2.3, 9.3], [6.1, 4.46, 9.39], [7.82, 6.93, 9.46], [3.8, 3.39, 9.56], [2.41, 1.17, 9.7], [5.23, 6.82, 9.9], [1.45, 4.17, 10.31], [5.27, 1.8, 10.94], [2.33, 6.33, 11.31], [4.31, 4.81, 11.59], [6.99, 6.2, 11.7], [2.95, 2.63, 11.73], [0.61, 1.52, 11.83], [6.55, 3.67, 12.07], [3.46, 0.21, 12.47], [1.58, 4.27, 13.14], [5.71, 0.81, 13.54], [4.43, 2.97, 13.78], [6.14, 5.45, 13.89], [2.09, 1.87, 13.9], [1.58, 6.85, 14.01], [3.57, 5.33, 14.26], [6.99, 2.68, 14.67], [3.59, 0.34, 15.31], [0.64, 4.83, 15.74], [2.66, 3.32, 15.94], [5.3, 4.67, 16.08], [1.26, 1.14, 16.09], [6.16, 0.03, 16.18], [4.87, 2.17, 16.47], [2.63, 5.92, 16.79], [7.14, 2.79, 17.54], [4.89, 6.52, 17.79], [2.77, 1.52, 18.13], [4.53, 3.94, 18.34], [0.47, 0.37, 18.33], [7.15, 5.44, 18.3], [2.01, 3.96, 18.47], [5.34, 1.23, 18.87], [7.53, 3.07, 31.14], [7.1, 5.63, 31.13], [1.0, 0.2, 31.13], [2.45, 4.72, 31.47], [7.56, 7.08, 29.06], [0.89, 4.51, 29.08], [2.84, 6.23, 29.08], [5.47, 5.38, 29.07], [7.5, 3.09, 26.95], [7.08, 5.62, 26.94], [1.01, 0.22, 26.94], [2.45, 4.72, 26.91], [7.59, 7.07, 24.76], [0.84, 4.5, 24.81], [2.86, 6.32, 24.82], [5.49, 5.36, 24.85], [7.46, 3.17, 22.71], [7.08, 5.67, 22.72], [1.06, 0.17, 22.64], [2.51, 4.72, 22.69], [7.74, 6.87, 20.56], [1.0, 4.52, 20.66], [2.8, 5.97, 19.53], [5.35, 5.55, 20.59], [4.34, 6.65, 31.14], [3.07, 2.05, 31.13], [5.03, 3.79, 31.13], [5.64, 1.13, 31.47], [3.53, 3.5, 29.06], [4.08, 0.92, 29.08], [6.03, 2.65, 29.08], [1.44, 1.79, 29.07], [4.31, 6.68, 26.95], [3.06, 2.03, 26.94], [5.04, 3.8, 26.94], [5.64, 1.13, 26.91], [3.6, 3.42, 24.83], [4.05, 0.89, 24.81], [6.03, 2.66, 24.74], [1.4, 1.81, 24.81], [4.38, 6.61, 22.82], [3.0, 2.02, 22.78], [5.04, 3.84, 22.67], [5.56, 1.22, 22.35], [3.61, 3.09, 20.55], [3.39, 0.65, 20.69], [6.19, 3.18, 20.34], [1.18, 1.86, 20.61]], "relaxed_positions_A": [[6.86, 3.23, 6.93], [3.03, 0.55, 7.13], [5.95, 6.19, 7.43], [0.5, 0.77, 7.27], [4.47, 4.11, 7.1], [2.23, 2.97, 7.7], [1.09, 5.26, 7.45], [5.06, 1.73, 8.12], [3.24, 5.76, 8.7], [7.35, 2.3, 9.3], [6.1, 4.46, 9.39], [7.82, 6.93, 9.46], [3.8, 3.39, 9.56], [2.41, 1.17, 9.7], [5.23, 6.82, 9.9], [1.45, 4.17, 10.31], [5.27, 1.8, 10.94], [2.33, 6.33, 11.31], [4.31, 4.81, 11.59], [6.99, 6.2, 11.7], [2.95, 2.63, 11.73], [0.61, 1.52, 11.83], [6.55, 3.67, 12.07], [3.46, 0.21, 12.47], [1.58, 4.27, 13.14], [5.71, 0.81, 13.54], [4.45, 2.98, 13.8], [6.13, 5.46, 13.92], [2.1, 1.87, 13.91], [1.6, 6.84, 13.99], [3.57, 5.33, 14.28], [7.0, 2.68, 14.62], [3.61, 0.33, 15.33], [0.62, 4.82, 15.78], [2.65, 3.33, 15.94], [5.29, 4.68, 16.14], [1.25, 1.14, 16.1], [6.15, 0.06, 16.16], [4.86, 2.18, 16.48], [2.64, 5.91, 16.79], [7.16, 2.79, 17.56], [4.89, 6.5, 17.85], [2.78, 1.5, 18.16], [4.53, 3.92, 18.4], [0.48, 0.39, 18.36], [7.14, 5.45, 18.34], [2.01, 3.96, 18.54], [5.35, 1.22, 18.84], [7.52, 3.06, 31.32], [7.09, 5.63, 31.31], [0.99, 0.2, 31.31], [2.44, 4.71, 31.65], [7.55, 7.08, 29.24], [0.88, 4.5, 29.26], [2.83, 6.23, 29.26], [5.46, 5.37, 29.25], [7.49, 3.08, 27.14], [7.07, 5.61, 27.12], [1.0, 0.21, 27.12], [2.44, 4.71, 27.09], [7.58, 7.05, 24.94], [0.82, 4.51, 24.95], [2.82, 6.31, 24.95], [5.46, 5.37, 24.98], [7.43, 3.18, 22.82], [7.08, 5.67, 22.81], [1.03, 0.17, 22.76], [2.48, 4.69, 22.77], [7.71, 6.91, 20.6], [0.98, 4.54, 20.69], [2.84, 6.02, 19.48], [5.35, 5.54, 20.64], [4.33, 6.64, 31.32], [3.06, 2.04, 31.31], [5.02, 3.78, 31.31], [5.63, 1.13, 31.65], [3.52, 3.49, 29.24], [4.07, 0.92, 29.26], [6.02, 2.64, 29.26], [1.43, 1.79, 29.25], [4.3, 6.67, 27.14], [3.04, 2.03, 27.12], [5.03, 3.79, 27.12], [5.63, 1.13, 27.09], [3.57, 3.41, 24.96], [4.02, 0.89, 24.97], [6.0, 2.68, 24.92], [1.37, 1.82, 24.94], [4.33, 6.61, 22.91], [3.01, 1.99, 22.87], [5.02, 3.82, 22.75], [5.59, 1.17, 22.57], [3.6, 3.09, 20.61], [3.45, 0.66, 20.76], [6.17, 3.12, 20.43], [1.2, 1.85, 20.68]], "largest_force_eV_per_A": 0.061}, "notes_on_the_results": {"warnings": ["The joined cell has rearranged, moving an atom of Cu in Cu₃Sn by 1.2 Å, and another search could end elsewhere."]}, "run_times": ["structure search with the learned potential PET-MAD and D3 (96 atoms): 240 s on 16 vCPUs (AMD EPYC).", "r²SCAN+rVV10 relaxation of a slab in our DFT code, 7 runs (48 to 96 atoms): 47 to 283 s each on 16 vCPUs (AMD EPYC, Intel Xeon).", "r²SCAN+rVV10 single point of a slab in our DFT code, 7 runs (48 to 96 atoms): 44 to 648 s each on 16 vCPUs (AMD EPYC, Intel Xeon)."]}